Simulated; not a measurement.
{"what": "Modifying a surface, as before an etch: O replaced by 2 Br, on bare bixbyite In₂O₃(111)", "coverage": "9 exchanges in the cell, which is 5.1 per nm², or 9 for each (1×1) cell of the unreconstructed face", "series": "The coverage changes, through 1, 3, 6, 9 and 12 in the cell.", "method": "Plane-wave PAW DFT in our DFT code, with a smooth cutoff centred on 570 eV, a Γ-centred 2×2 mesh, a dipole correction, and Gaussian smearing of 0.02 eV, extrapolated to zero. Slabs and gases were relaxed in r²SCAN+rVV10. RPBE, rev-vdW-DF2 and HSE06 are single points on the r²SCAN+rVV10 structures and lattice, and of those only rev-vdW-DF2 has dispersion. The cell keeps the untreated lattice, so a modified layer can be strained. Energies have no zero-point, thermal or spin–orbit terms, and none is a barrier. Each slab's energy had a search for lower electronic states, spin-polarised ones included (a lighter one in HSE06). Each gas is the lowest of a few shapes, in each functional's own lowest spin, which needn't be the measured ground state.", "starting_surface": "In₄₈O₇₂, over 177.7 Å². The slab was cut from the bulk crystal, with 3 trilayers, of which the lowest is held. Its back is bare and relaxed.", "search": "Basin hopping with short anneals, on the learned potentials PET-MAD-XS and PET-MAD-S (1.6), which have no spin, tried 13,154 structures, with the added atoms on the surface, in its bonds and beneath it. From the lowest, 400 more were tried on another learned potential. The lowest structures at a neighbouring coverage (after a further search) and with other added elements were also tried here, first on a learned potential. The surface's own atoms could move, but none was added or lost beyond the exchange, which fixes only the net composition. A structure didn't count if a molecule had come off, if two like added atoms had bonded, if one lay among the held atoms, or if it stood over 6 Å above the starting top. DFT calculated 20 of them and relaxed 20, with PET-MAD-S choosing the optimiser's steps. The lowest in this cell needn't be the real surface's form, nor one that it can reach.", "known_errors": "This surface's values haven't been checked against measurements. On elemental metals, r²SCAN+rVV10 overbound 14 measured adatoms by a mean 12% of their bonds (0.41 eV), and RPBE erred by 5%. Against nine measured enthalpies of reactions among main-group gases, the bare electronic energies were off by a mean 2% (0.16 eV) in r²SCAN+rVV10, 8% in RPBE, 5% in rev-vdW-DF2 and 2% in HSE06. Against four of tungsten's fluorides, which also lack spin–orbit coupling, r²SCAN+rVV10 overbound by a mean 7% (0.9 eV). Removal energies haven't been checked against measurements, and aren't etch rates. They can jump by several eV between coverages, with how well the hole heals. Of about 1,600 whose remaining atoms another calculation also reached, a fifth were over 10% lower with the rest in its lowest known form. RPBE's removal energies can be far below the others'. In one test each on Si, TiN and HfO₂, relaxing the slabs in RPBE at its own volume raised them by 1, 5 and 19% (up to 0.65 eV), which closed under a fifth of that difference. A second search, twice as hard and from another seed, ended over 0.05 eV a cell above or below the first in 3 of 78 plain overlayers, and in 33 of 76 rebuilt layers. Those 33 differed by a median 3% of the mean reaction energy (0.04 eV), and four by over 10%. On the same structures and one k-point, VASP differed from our DFT code by a mean 0.7% in both 173 reaction energies (0.01 eV) and 100 removal energies (0.03 eV). Lower structures can still have been missed. A rebuilt layer's shift of levels depends on the structure that its search ended in, which all the methods share. In 76 such layers a second search moved it by a mean 22% (0.24 eV) in r²SCAN+rVV10, and by up to 2 eV, with a change of sign. It moved 78 plain overlayers' shifts by a mean 4%, and seven of those by 0.05 to 0.5 eV.", "lowest_structure_in_r²SCAN+rVV10": "Back bonds broken in the cell, besides those of the atoms that were exchanged: 4. Added atoms that lie beneath a neighbour: 3. Atoms other than H, N, O, S and halogens that lie over 1.2 Å from the starting places that they best match: 3 In (up to 6.1 Å; 3 lifted by over 1.5 Å, and at most 4.6). New bonds among the surface's own atoms: 3 In–O.", "reaction_energies_eV (negative is downhill)": [{"reaction": "O(surface) + 2 HBr(g) → 2 Br(surface) + H₂O(g)", "mean_from_the_starting_surface": {"r²SCAN+rVV10": -2.1, "RPBE": -1.46, "rev-vdW-DF2": -1.92, "HSE06": -1.91}, "methods_on_its_sign": "they agree", "mean_from_6_to_9_in_the_cell": {"r²SCAN+rVV10": -1.04, "RPBE": -1.0, "rev-vdW-DF2": -1.11, "HSE06": -1.07}}, {"reaction": "O(surface) + Br₂(g) → 2 Br(surface) + 1/2 O₂(g)", "mean_from_the_starting_surface": {"r²SCAN+rVV10": -0.66, "RPBE": -0.05, "rev-vdW-DF2": -0.38, "HSE06": -0.38}, "methods_on_its_sign": "they agree"}], "taking_off_an_atom": {"about": "The energy to take one atom of the surface into the gas, alone or with ligands from within 5 Å. PET-MAD-S ranked up to 12 unlike atoms that have enough within that reach, mostly with only their own and the nearest others, and DFT relaxed what the easiest of those left behind. That had no further search, so each value is an upper bound on its reaction's energy in this cell. A lone atom was taken from a modified site. Bonds and moves are net changes, since a like atom can drop into the hole. Only these products were tried.", "from_this_surface": [{"leaves_as": "InBr₃(g)", "its_unpaired_electrons_in_r²SCAN+rVV10": 0, "energy_eV": {"r²SCAN+rVV10": 0.99, "RPBE": -0.04, "rev-vdW-DF2": 0.84, "HSE06": 0.34}, "methods_on_the_sign": "they disagree, though the two with dispersion agree", "bonds_cut": {"In–Br": 1}, "its_ligands": "It had 3 of its 3 ligands already.", "atoms_tried": 3, "largest_move_of_the_rest_Å": 0.18}]}, "the_modified_layer": {"about": "All in r²SCAN+rVV10, as means over each group. For the surface's own atoms, two numbers are the values before and after the modification. Bonds are judged by distance. A back bond joins two of the starting surface's atoms, other than H and terminal groups, and counts as broken once it's 25% longer or another atom has gone into it. ICOHP (more negative for a stronger covalent bond, and not a bond energy) and the bond order ICOBI come from our DFT code's own, still provisional projection, and compare only between bonds of the same elements. Bader's charges are left out where their basins are in doubt. Löwdin's depend on the projection, and show only trends.", "added_atoms": [{"atoms": "6 Br, bonded to 1 In", "height_over_those_Å": 0.94, "Bader_charge_e": -0.5, "Löwdin_charge_e": -0.24, "Br–In": {"length_Å": 2.473, "range_Å": [2.43, 2.53], "ICOHP_eV": -5.52, "ICOBI": 0.9}}, {"atoms": "5 Br, bonded to 2 In", "height_over_those_Å": 1.63, "Bader_charge_e": -0.51, "Löwdin_charge_e": -0.12, "Br–In": {"length_Å": 2.695, "range_Å": [2.53, 2.84], "ICOHP_eV": -3.42, "ICOBI": 0.52}}, {"atoms": "4 Br, bonded to 3 In", "height_over_those_Å": 1.89, "Bader_charge_e": -0.54, "Löwdin_charge_e": -0.07, "Br–In": {"length_Å": 2.801, "range_Å": [2.65, 2.95], "ICOHP_eV": -2.55, "ICOBI": 0.37}}, {"atoms": "2 Br, bonded to 2 In, with at least one of those over 0.6 Å above it", "height_over_those_Å": -0.04, "Bader_charge_e": -0.54, "Löwdin_charge_e": -0.17, "Br–In": {"length_Å": 2.697, "range_Å": [2.59, 2.82], "ICOHP_eV": -3.5, "ICOBI": 0.52}}, {"atoms": "1 Br, bonded to 3 In, with at least one of those over 0.6 Å above it", "height_over_those_Å": 1.26, "Bader_charge_e": -0.59, "Löwdin_charge_e": -0.13, "Br–In": {"length_Å": 2.9, "range_Å": [2.86, 2.93], "ICOHP_eV": -2.13, "ICOBI": 0.31}}], "lowest_and_highest_added_atom_over_the_starting_top_Å": [-2.19, 4.16], "mean_distance_to_the_nearest_like_added_atom_Å": {"Br": 3.65}, "the_surface's_atoms": [{"atoms": "8 In, bonded to 1 Br of the added atoms", "rise_Å": 0.01, "Bader_charge_e": [1.92, 1.9], "change_of_Löwdin_charge_e": -0.09, "back_bonds_an_atom": {"before": 5.5, "kept": 4.9, "lost_in_the_exchange": 0.6}, "kept_back_bonds": {"to": "O", "length_Å": [2.177, 2.167], "ICOHP_eV": [-3.58, -3.6], "ICOBI": [0.437, 0.43]}}, {"atoms": "6 In, bonded to 2 Br of the added atoms", "rise_Å": 0.06, "Bader_charge_e": [1.91, 1.82], "change_of_Löwdin_charge_e": -0.21, "back_bonds_an_atom": {"before": 5.3, "kept": 3.8, "lost_in_the_exchange": 1.5}, "kept_back_bonds": {"to": "O", "length_Å": [2.181, 2.158], "ICOHP_eV": [-3.54, -3.62], "ICOBI": [0.438, 0.434]}}, {"atoms": "1 lifted In, bonded to 2 Br of the added atoms", "rise_Å": 2.15, "Bader_charge_e": [1.89, 1.68], "change_of_Löwdin_charge_e": -0.27, "back_bonds_an_atom": {"before": 5.0, "kept": 0.0, "broken": 1.0, "lost_in_the_exchange": 4.0, "new": {"O": 3.0}}}, {"atoms": "2 In, bonded to 3 Br of the added atoms", "rise_Å": 0.01, "Bader_charge_e": [1.92, 1.79], "change_of_Löwdin_charge_e": -0.27, "back_bonds_an_atom": {"before": 5.5, "kept": 3.0, "lost_in_the_exchange": 2.5}, "kept_back_bonds": {"to": "O", "length_Å": [2.209, 2.119], "ICOHP_eV": [-3.19, -4.07], "ICOBI": [0.377, 0.491]}}, {"atoms": "1 lifted In, bonded to 3 Br of the added atoms", "rise_Å": 2.44, "Bader_charge_e": [1.91, 1.57], "change_of_Löwdin_charge_e": -0.41, "back_bonds_an_atom": {"before": 5.0, "kept": 1.0, "broken": 1.0, "lost_in_the_exchange": 3.0}, "kept_back_bonds": {"to": "O", "length_Å": [2.132, 2.068], "ICOHP_eV": [-4.37, -4.23], "ICOBI": [0.553, 0.528]}}, {"atoms": "1 lifted In, bonded to 4 Br of the added atoms", "rise_Å": 4.63, "Bader_charge_e": [1.94, 1.45], "change_of_Löwdin_charge_e": -0.55, "back_bonds_an_atom": {"before": 6.0, "kept": 0.0, "broken": 2.0, "lost_in_the_exchange": 4.0}}], "broken_back_bonds_in_the_cell": 4}, "levels_eV": {"about": "The edges are the highest filled and lowest empty levels on the mesh, from the vacuum over the top face. The whole slab's are often states of its untreated back, so the upper half's take only levels with a third or more of their weight above about the starting slab's middle, and can jump by 1 eV or more as a level crosses that share. They are a thin slab's, which may be surface states, and aren't the bulk's ionisation energy or electron affinity.", "edges": {"r²SCAN+rVV10": {"before": {"whole_slab": [-6.5, -5.09], "upper_half": [-6.5, -5.09]}, "after": {"whole_slab": [-7.59, -6.65], "upper_half": [-7.59, -5.34]}}, "HSE06": {"before": {"whole_slab": [-7.18, -4.8], "upper_half": [-7.18, -4.8]}, "after": {"whole_slab": [-8.12, -6.46], "upper_half": [-8.12, -5.12]}}}, "rise_of_the_vacuum_level_over_the_held_atoms'_potential": {"r²SCAN+rVV10": 1.77, "RPBE": 1.73, "rev-vdW-DF2": 1.52, "HSE06": 1.88}}, "other_structures": {"others_that_r²SCAN+rVV10_relaxed_to_within_0.01_to_0.2_eV_a_cell": 3, "some_with_other_sites_or_bonds (which needn't be the next lowest)": [{"r²SCAN+rVV10_energy_above_this_one_eV_a_cell": 0.11, "added_atoms": "6 Br bonded to 2 In; 5 Br bonded to 1 In; 4 Br bonded to 3 In; 2 Br bonded to 2 In, with at least one of those over 0.6 Å above it; 1 Br bonded to 3 In, with at least one of those over 0.6 Å above it. Broken bonds of the surface's own: 3."}]}, "structure": {"about": "Relaxed in r²SCAN+rVV10, in Cartesian Å, and without its 40 deepest atoms.", "cell": [[14.324, 0.0, 0.0], [-7.162, 12.405, 0.0], [0.0, 0.0, 27.0]], "added": ["Br 12.12 1.30 14.10", "Br 7.55 10.36 14.03", "Br 3.41 9.79 13.54", "Br 4.26 0.82 13.26", "Br 10.71 5.32 13.21", "Br 6.94 3.68 12.14", "Br 0.68 11.90 11.50", "Br 2.57 4.86 11.06", "Br 0.03 2.18 10.91", "Br -3.47 8.42 10.87", "Br 7.12 8.07 10.86", "Br -5.30 11.52 10.84", "Br 0.13 7.87 10.83", "Br 5.31 11.45 10.74", "Br 10.71 2.19 10.57", "Br 3.99 8.52 9.75", "Br 2.85 12.01 8.25", "Br 8.88 3.11 7.76"], "others": ["In 5.35 11.34 13.49", "In 9.35 4.17 11.53", "In 5.43 0.83 11.13", "O 9.14 5.30 9.81", "O 3.81 1.78 9.75", "O 6.57 1.71 9.60", "O -1.94 11.62 9.58", "O -2.00 5.00 9.38", "O 5.56 5.22 9.29", "In 1.94 2.88 9.22", "In 8.76 9.38 9.17", "In 7.40 6.17 9.08", "In 7.06 12.35 9.00", "In 5.25 3.19 8.96", "In -3.58 6.34 8.95", "In 0.08 12.24 8.94", "In 3.61 6.00 8.88", "In 1.64 8.83 8.85", "In -1.93 9.57 8.82", "In -1.62 3.07 8.79", "In -0.30 6.03 8.71", "In -3.73 12.33 8.70", "O 0.13 10.17 8.43", "O 1.64 6.77 8.31", "O -1.91 7.54 8.29", "O 8.99 7.53 8.22", "O 0.34 3.94 8.19", "O -3.91 10.22 8.12", "O 3.33 3.99 8.12", "O 1.65 0.98 8.06", "O 7.41 10.53 8.03", "O 12.89 1.15 8.00", "O 7.09 6.03 6.96", "O 5.58 3.06 6.89", "O 6.94 0.07 6.79", "O 10.78 5.90 6.75", "O 3.84 6.40 6.73", "O 1.90 9.03 6.64", "O 3.91 0.00 6.57", "O -1.91 3.41 6.57", "O -1.68 9.58 6.50", "O -0.30 6.21 6.49", "O 5.14 9.09 6.48", "In 8.95 6.98 6.15", "In 0.24 10.38 6.14", "In -2.04 7.43 6.12", "In 1.77 6.90 6.12", "In 3.81 4.26 6.08", "In 8.75 1.02 6.05", "In 0.06 4.13 6.01", "In 6.86 10.21 6.00", "In -3.62 10.31 5.97", "In 3.56 10.30 5.97", "In 12.58 1.35 5.92", "In 7.10 4.15 5.89", "In 2.02 0.86 5.88", "In 5.57 7.17 5.78", "In 5.40 1.25 5.75", "In 10.63 4.08 5.71", "O 5.28 11.71 5.53", "O -5.62 11.18 5.50", "O 0.31 1.99 5.49", "O -3.93 8.28 5.33", "O 1.95 4.86 5.31", "O 10.50 1.89 5.26", "O 1.96 11.56 5.26", "O 7.47 8.21 5.24", "O 3.48 2.34 5.22", "O 8.81 5.05 4.98", "O 7.30 2.18 4.95", "O 5.45 5.05 4.92"]}, "run_times": ["r²SCAN+rVV10 relaxation of the starting surface in our DFT code, with other functionals' single points (120 atoms): 1,735 s on 16 vCPUs (Intel Xeon).", "r²SCAN+rVV10 relaxations of a gas in our DFT code, with other functionals' single points, 5 runs (2 to 4 atoms): 99 to 800 s each on 8 vCPUs (AMD EPYC).", "relaxations with the treatment undone, on the learned potential PET-MAD-S (1.6): 144 s on 16 vCPUs (AMD EPYC 9755).", "HSE06 single points in our DFT code, from r²SCAN+rVV10's states (120 atoms): 53 s on one H200.", "basin hopping on the learned potentials PET-MAD-XS and PET-MAD-S (1.6), 4 runs (129 atoms): 2,706 to 7,529 s each on 16 vCPUs (AMD EPYC).", "random changes to structures, with no calculation, 2 runs: 9 s each on 4 vCPUs (AMD EPYC, Intel Xeon).", "relaxations with a learned potential, and not DFT, 4 runs (129 atoms): 2 to 42 s each on one shared H100.", "r²SCAN+rVV10 relaxations of a coverage's candidates in our DFT code, with other functionals' single points (129 atoms): 13,133 s on 16 vCPUs (AMD EPYC 9755).", "r²SCAN+rVV10 relaxations of the surfaces that products leave behind, in our DFT code, with other functionals' single points (125 atoms): 2,887 s on 16 vCPUs (Intel Xeon).", "HSE06 single points in our DFT code, from r²SCAN+rVV10's states (125 atoms): 2,473 s on 32 vCPUs (Intel Xeon)."]}